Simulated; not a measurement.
{"formula": "La6Cu5Ga", "space_group": "Cmmm", "property": "plasma frequency and Fermi velocity", "method": {"name": "r²SCAN", "program": "Our DFT code and BoltzTraP2 26.3.1", "known_error": "In our tests on 28 metals, its plasma frequencies missed the measured ones by 13% in the median and were mostly too high, most of all in the magnets Fe and FeSn, at 1.7 and 2.6 times the measured."}, "notes": ["BoltzTraP2 interpolated the bands from 2169 irreducible k-points. The sums over the Fermi surface are at 300 K, without spin–orbit coupling. The plasma frequency is Drude's, unscreened. All electrons are taken to have one mean free path λ, which isn't calculated. Correlations that make electrons heavier are left out."], "values": {"plasma_frequency_eV": 3.56, "rms_fermi_velocity_1e5_m_per_s": 4.1, "resistivity_times_mean_free_path_1e-16_ohm_m2": 17.4, "lowest_plasma_frequency_eV": 3.47, "highest_plasma_frequency_eV": 3.61, "resistivity_times_mean_free_path_along_best_axis_1e-16_ohm_m2": 16.7, "resistivity_times_mean_free_path_along_worst_axis_1e-16_ohm_m2": 18.2}, "structure": {"cell": {"a": 5.145, "b": 15.572, "c": 7.386}, "sites": [["La", "4k", 0, 0, 0.2389], ["La", "8n", 0, 0.3294, 0.2516], ["Cu", "2b", 0.5, 0, 0], ["Cu", "4i", 0, 0.167, 0], ["Cu", "4j", 0, 0.1543, 0.5], ["Ga", "2c", 0.5, 0, 0.5]], "relaxed_in": "r²SCAN", "starting_structure": "a calculated one from the Alexandria database"}, "ground_state": {"method": "r²SCAN", "program": "our DFT code", "energy_above_hull_meV_per_atom": 60, "magnetic_order": "none"}, "repeats": [{"of": "a sum over the Fermi surface", "report": ["Fermi surface at 300 K, on the structure that our DFT code relaxed, by BoltzTraP2 on VASP's bands in r²SCAN without spin–orbit coupling.", "The plasma frequency is 3.60 eV along c, 3.60 along a and 3.47 along b, with a root mean square of 3.56. The root-mean-square velocity is 4.09 × 10⁵ m/s. On its own k-mesh and at 300 K, this sum has 0.71 states per eV and atom at the Fermi level.", "With one mean free path for all electrons, the resistivity times that path is 16.8 × 10⁻¹⁶ Ω m² along c, 17.3 along a and 18.2 along b, with a harmonic mean of 17.4.", "Each run chooses its own uniform k-mesh, which here has 14,688 points, so part of any difference from another run may be the mesh's."], "run_times": {"this_calculation": ["BoltzTraP2, band interpolation and Boltzmann transport, 5 runs (12 atoms, 9 bands): from 3 s (60 irreducible k-points) to 28 s (2,169 irreducible k-points) on 4 vCPUs, summing to 46 s."]}}], "notes_on_the_results": {"notes": ["The plasma frequency is 3.61 eV along c, 3.60 along a and 3.47 along b, with a root mean square of 3.56. On their own k-mesh, these sums have 0.71 states per eV and atom at the Fermi level.", "The resistivity times λ is 16.7 × 10⁻¹⁶ Ω m² along c, 17.3 along a and 18.2 along b, with a harmonic mean of 17.4."]}, "run_times": {"this_property": ["Our DFT code, r²SCAN single point with band energies, 11 runs (12 atoms, 160 k-points): from 14 s (bands at 60 k-points) to 50 s (bands at 793 k-points) on 16 vCPUs (AMD EPYC), summing to 6.0 min.", "BoltzTraP2, band interpolation and Boltzmann transport, 5 runs (12 atoms, 9 bands): from 4 s (60 irreducible k-points) to 35 s (2,169 irreducible k-points) on 4 vCPUs (AMD EPYC), summing to 54 s.", "Together these used 1.7 vCPU-hours."]}}